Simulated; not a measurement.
{"film": "amorphous In–Ga–Zn oxide (In:Ga:Zn = 1:2:1)", "defect": "one H in an oxygen vacancy", "method": "Plane-wave PAW DFT in VASP 6.6.1, with the potentials In_d, Ga_d_GW, Zn, O and H, at 450 eV, in a periodic amorphous cell of about 72 metal atoms, made self-consistent at the one k-point (¼, ¼, ¼). Each run begins with a rough one in PBEsol, which in a charged cell gives a BRMIX warning, as it starts from neutral atoms. Every run is a single point at a structure that r²SCAN relaxed in our DFT code, in a cell that a learned potential had quenched. A defect's structure is a minimum from a search about one site. It needn't be the lowest there, nor its charge the stable one. The cell has one defect for about 100 O, and a uniform background cancels any charge. Its O are matched to the perfect film's by the least movement, which also names any vacant site, and a distance from the defect is from the nearest of that site and its H. r²SCAN and LAK are meta-GGAs, and HSE06 is a screened hybrid. A quadrupole coupling, as NMR sees it, is C_Q = eQV_zz/h, where V_zz is the largest principal value in size of the electric field gradient at the nucleus, with the atoms at rest and no spin. η is that tensor's asymmetry, from 0 to 1, and near 1 the sign of C_Q means little. Q is 2.85783 for ²H, −25.58 for ¹⁷O, 772 for ¹¹⁵In, 107 for ⁷¹Ga and 122 for ⁶⁷Zn, in mb (Pyykkö, Mol. Phys. 116, 1328, 2018), the last good to 8%. The cores are frozen, so their polarisation is left out. The atoms described are any H, any hydroxyl's O, the nearest metal to any H on metal and, where electrons are trapped, the nearby metal or pair of metals whose spheres gain most s electrons in r²SCAN. Beside an H, those must also match the metals that hold the electrons in our DFT code. If that leaves no O or no metal, the most changed one is added, which is that within 4 Å whose 1s level the defect moves most, up or down. In, Ga and Zn count as bonded to O within 2.65, 2.35 and 2.5 Å, and to H within 2.45, 2.2 and 2.25, and H to O within 1.3.", "film's_making": "The film is modelled by 8 cubic, periodic and stoichiometric cells of 171 atoms, with no surface and no hydrogen of their own. A learned potential cooled each from a melt, at 10 K/ps from 1,900 to 700 K, at no pressure. r²SCAN relaxed the cells to zero pressure, though a cube keeps a shear stress of about 1 GPa, and aged them: it put a vacancy (neutral, and +2) or a proton at each O, or a hydride beside each metal atom, relaxed, undid that and relaxed again, and kept any form that was over 0.04 eV lower with no O–O or metal–metal bond. A wider search can still find lower ones. A sputtered or ALD film isn't made so, and its structure may differ.", "known_errors": "Against PySCF's r²SCAN with all electrons in 11 small molecules, the gradients at In, Ga and Zn were on average 10 to 12% too small with the usual potentials, and 2 to 4% with semicore ones, which free the next s and p shells. With either they were about 4% too small at O, and 3% too large at H. In four cells of amorphous InGaZnO₄, semicore potentials raised In's by 10%, Ga's by 9% and Zn's by 4%. No value here is corrected for that. In five defects' cells with the usual potentials, a cutoff of 600 eV or four k-points moved an element's in r²SCAN by under 1% on average. No larger cell was tried, and no second code has repeated a film.", "lab_check": "Against seven measured couplings of Zn, Ga and O in crystalline oxides and hydroxides, r²SCAN's median miss was 20%, which misses our bar of 15%, LAK's 20% and HSE06's 18%. r²SCAN's were 20 to 26% too small at three Ga, 43% at the one Zn, and up to 17% too large at three O. With semicore potentials, which we tried afterwards, its median miss was 18%. We found none at In or H, or in a film.", "series": "Quadrupole couplings: single H atoms in oxygen vacancies in amorphous In–Ga–Zn oxide (In:Ga:Zn = 1:2:1)", "cell": {"name": "cell 2, site 98", "atoms_with_no_defect": "In18 Ga36 Zn18 O99", "side_Å": 12.88, "film's_density_g/cm³": 5.66}, "charge": "−1", "hydrogen_is": "H on metal", "metals_about_the_vacant_site_in_the_perfect_film": "InGaZn", "atoms_within_4_Å_of_the_defect_or_described_below,_by_their_numbers_in_this_cell,_xyz_in_Å": "the vacant site: 0.13 0.26 -0.52; H 170: 0.00 0.00 0.00; Ga 20: -1.39 -0.59 -0.38; In 15: 1.70 -1.12 -0.88; O 95: 1.63 0.75 -2.43; O 87: 1.35 1.24 1.67; O 144: -1.42 -0.67 -2.23; Zn 67: -0.17 0.83 -2.96; O 163: -1.53 -2.29 0.32; O 82: -2.66 0.78 -0.13; Ga 49: 0.94 2.81 0.72; O 99: -0.88 2.88 0.48; Ga 40: 2.85 0.34 0.94; Zn 69: -1.96 2.48 -1.09; O 145: -0.73 -1.17 2.78; O 111: 1.28 -2.80 0.70; Ga 41: -0.32 -2.73 1.73; O 106: 0.84 -2.38 -2.34; O 140: 1.92 3.29 -0.80; O 158: -1.73 1.91 -3.04; Zn 54: 2.11 2.65 -2.62; Ga 44: -0.67 -1.99 -3.40; Zn 55: -2.13 2.48 1.95; O 81: 0.22 -0.58 -4.37", "about_this_form": ["In r²SCAN this form's highest filled level lies over the conduction edge or within 0.3 eV of it, so in a larger cell the band may take its electrons.", "Its H is bonded as at charge +1, and metals nearby trap the two further electrons. Except in Ga-rich films with no In, such forms nearly always lie over their site's form at +1 in HSE06, even with the Fermi level at the conduction edge."], "nuclei": [{"nucleus": "²H of atom 170", "is": "an H on metal", "neighbours_(and_how_many_O_each_metal_has)": "Ga at 1.56 Å (3 O), In at 2.22 Å (4 O); nearest O at 2.48 and 2.73 Å", "C_Q_MHz": {"r²SCAN": 0.072, "LAK": 0.075, "HSE06": 0.072}, "η": {"r²SCAN": 0.16, "LAK": 0.16, "HSE06": 0.17}}, {"nucleus": "¹⁷O of atom 99", "is": "the most changed O within 4 Å", "neighbours_(and_how_many_O_each_metal_has)": "Ga at 1.83 Å (4 O), Zn at 1.95 Å (4 O), Zn at 1.97 Å (4 O)", "from_the_defect_Å": 2.98, "in_the_perfect_film": "Ga at 1.84 Å (4 O), Zn at 1.94 Å (4 O), Zn at 1.97 Å (4 O)", "moved_from_there_Å": 0.09, "in_the_perfect_film_in_r²SCAN": {"C_Q_MHz": 5.16, "η": 0.52}, "C_Q_MHz": {"r²SCAN": 5.45, "LAK": 5.14, "HSE06": 5.58}, "η": {"r²SCAN": 0.38, "LAK": 0.34, "HSE06": 0.42}}, {"nucleus": "⁷¹Ga of atom 20", "is": "the nearest metal to an H on metal", "neighbours": "O at 1.84, 1.85 and 1.88 Å; H at 1.56 Å; nearest metal Ga at 3.09 Å", "from_the_defect_Å": 1.56, "in_the_perfect_film": "O at 1.82, 1.83, 1.86 and 1.87 Å; nearest metal Zn at 2.88 Å", "moved_from_there_Å": 0.16, "in_the_perfect_film_in_r²SCAN": {"C_Q_MHz": -12.8, "η": 0.78}, "C_Q_MHz": {"r²SCAN": 15.6, "LAK": 15.5, "HSE06": 16.1}, "η": {"r²SCAN": 0.63, "LAK": 0.62, "HSE06": 0.61}}, {"nucleus": "¹¹⁵In of atom 15", "is": "a metal with a share of the trapped electrons", "neighbours": "O at 2.11, 2.19, 2.34 and 2.43 Å; H at 2.22 Å; nearest metal Ga at 2.60 Å", "from_the_defect_Å": 2.13, "in_the_perfect_film": "O at 2.06, 2.08, 2.09, 2.21 and 2.37 Å; nearest metal Zn at 3.02 Å", "moved_from_there_Å": 0.19, "s_electrons_gained_in_r²SCAN": 0.14, "in_the_perfect_film_in_r²SCAN": {"C_Q_MHz": -246, "η": 0.26}, "C_Q_MHz": {"r²SCAN": -369, "LAK": -382, "HSE06": -400}, "η": {"r²SCAN": 0.34, "LAK": 0.32, "HSE06": 0.32}}, {"nucleus": "⁷¹Ga of atom 40", "is": "a metal with a share of the trapped electrons", "neighbours": "O at 1.86, 1.90 and 1.91 Å; nearest metal In at 2.60 Å", "from_the_defect_Å": 3.02, "in_the_perfect_film": "O at 1.79, 1.86, 1.88, 1.96 and 2.34 Å; nearest metal Zn at 2.83 Å", "moved_from_there_Å": 1.36, "s_electrons_gained_in_r²SCAN": 0.1, "in_the_perfect_film_in_r²SCAN": {"C_Q_MHz": -29.6, "η": 0.47}, "C_Q_MHz": {"r²SCAN": -14.5, "LAK": -15.7, "HSE06": -15.6}, "η": {"r²SCAN": 0.98, "LAK": 0.92, "HSE06": 0.95}}], "other_atoms_within_4_Å": {"columns": "the atom (and its neighbours), its distance from the defect in Å, C_Q in MHz in the perfect film in r²SCAN, the same here in r²SCAN, LAK and HSE06, and η here in r²SCAN", "rows": ["O 95 (InZn3) 2.48 -2.97 2.12 2.03 2.12 0.72", "O 87 (InGa2) 2.48 4.82 5.27 5.01 5.36 0.19", "O 144 (Ga2Zn2) 2.49 3.09 -2.63 -2.51 -2.76 0.50", "Zn 67 (4 O, was 5 O) 2.53 -22.8 -31.8 -32.0 -33.5 0.86", "O 163 (Ga2Zn) 2.77 -4.05 -3.20 -3.11 -3.32 0.73", "O 82 (Ga2Zn) 2.77 4.38 3.75 3.53 3.86 0.42", "Ga 49 (4 O) 2.95 25.3 17.7 17.6 18.3 0.55", "Zn 69 (4 O) 3.10 -18.3 -18.7 -19.0 -19.4 0.93", "O 145 (Ga3) 3.10 4.27 4.47 4.16 4.66 0.38", "O 111 (In2GaZn) 3.15 -1.93 -2.18 -2.15 -2.29 0.60", "Ga 41 (5 O) 3.25 7.6 8.5 8.5 8.8 0.80", "O 106 (InGaZn) 3.29 5.07 5.42 5.04 5.67 0.61", "O 140 (Ga2Zn) 3.53 5.30 5.08 4.70 5.28 0.70", "O 158 (GaZn3) 3.54 -3.95 -3.36 -3.24 -3.44 0.80", "Zn 54 (4 O) 3.75 28.5 24.3 24.8 24.9 0.80", "Ga 44 (5 O) 3.75 -4.9 7.0 7.2 7.0 0.66", "Zn 55 (4 O) 3.81 19.5 17.1 17.4 17.7 0.54", "O 81 (InGaZn2) 3.95 -2.18 -1.94 -1.88 -2.03 0.58"]}, "run_times": ["r²SCAN ground state, with core levels and field gradients, in VASP, 2 runs (171 atoms): 694 to 745 s each on 16 vCPUs (AMD EPYC).", "LAK ground state, with core levels and field gradients, in VASP (171 atoms): 852 s on 16 vCPUs (AMD EPYC).", "HSE06 ground state, with core levels and field gradients, in VASP (171 atoms): 4,470 s on 16 vCPUs (AMD EPYC)."]}